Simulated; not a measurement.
{"formula": "HfPd4Al3", "space_group": "R-3m", "property": "optical response and colour of a metal", "method": {"name": "r²SCAN", "program": "dft", "known_error": "In our tests on 21 metals, its reflectance near 633 nm missed the measured one by 4 percentage points in the median, but by 19 to 28 in copper, TiN and AuAl₂, and in an earlier test by 38 in VN."}, "notes": ["The spectrum is that of independent particles, without local fields or spin–orbit coupling. The free electrons' damping isn't calculated, but taken as 0.1 eV. The transitions between bands are smeared by 0.1 eV, and their lifetimes, which would smooth peaks and dips, are left out.", "A reflectance is a flat surface's at normal incidence, and the colour is that of its mirror reflection in daylight. They and ε are means over polarisations. The film is free-standing and has that mean ε, and the sunlight is AM1.5G. The sphere is far smaller than the wavelength, and a value for a range is a mean over photon energy. The dip is the lowest clear local minimum from 390 to 750 nm, and its place is only rough.", "The lowest plasmon is taken as the first energy at which ε₁ rises through zero with an ε₂ under 2, or under 5 if that zero is sharp. The strongest peak of energy loss can lie far higher. Over 8 eV ε₁ often grazes zero, so the plasmon can be many eV wide, and another zero could have counted. Its energy hasn't been tested against measurement."], "caution": "The crystal's structure or ground state is in some doubt; see the notes after the results.", "values": {"unscreened_plasma_energy_of_free_electrons_eV": 5.24, "least_unscreened_plasma_energy_over_polarisations_eV": 5.18, "polarisation_of_plasmon_and_onset": "none, as they are those of the mean ε", "lowest_plasmon_eV": 15.87, "interband_onset_eV": null, "reflectance_percent": {"450 nm": 43, "550 nm": 56, "633 nm": 52, "650 nm": 52}, "permittivity_at_633_nm": {"ε1": -1.2, "ε2": 18}, "dip_in_reflectance": {"wavelength_nm": 690, "reflectance_percent": 52}, "interband_ε2": {"0.5 eV": 45, "0.75 eV": 28, "1 eV": 19, "1.25 eV": 17, "1.5 eV": 15, "2 eV": 17, "3 eV": 9.6, "5 eV": 8.0}, "plasmonic_quality_−ε1/ε2_at_633_nm": 0.07, "colour_CIELAB": {"L*": 79, "a*": -5, "b*": 11, "C*": 12}, "sunlight_absorbed_by_an_opaque_piece_percent": 42, "daylight_through_a_10_nm_film_percent": 29, "width_of_hyperbolic_range_eV": 0.0, "absorption_of_a_small_sphere_in_water_um2_per_um3": {"400 to 700 nm": 21, "700 to 1350 nm": 7.5}, "mean_interband_ε2_from_800_to_2500_nm": 23}, "structure": {"cell": {"a": 4.414, "c": 21.747}, "sites": [["Hf", "3a", 0, 0, 0], ["Pd", "6c", 0, 0, 0.1277], ["Pd", "6c", 0, 0, 0.3816], ["Al", "3b", 0, 0, 0.5], ["Al", "6c", 0, 0, 0.2492]], "relaxed_in": "r²SCAN", "starting_structure": "a guess, made by putting other elements into a known structure and scaling its cell"}, "ground_state": {"method": "r²SCAN", "program": "dft", "energy_above_hull_meV_per_atom": 57, "magnetic_order": "none"}, "notes_on_the_results": {"notes": ["The free electrons' plasma energy is 5.24 eV (5.3 across c and 5.2 along c). The mean ε₁ first rises through zero at 2.73 eV, but with an ε₂ of 9.4 that is too damped to count as a plasmon. The lowest zero that is sharp, or has little loss, is the plasmon at 15.87 eV.", "The mean ε₂ of the transitions between bands is already over 1 at 0.3 eV, the lowest energy that is looked at, so no onset is given. A clear window, in which it stays under 1 just above the plasmon, is looked for only where the plasmon lies under 5 eV.", "At 633 nm, by axis, ε is 1.2 + 15i across c and −6.1 + 22i along c. Depending on the polarisation, it reflects 48% across c and 61% along c, a contrast of 13 points.", "The absorption of a small sphere of it in water has no strong, clear peak between 0.5 and 5 eV, but rises to 53 μm² per μm³ by 5 eV. The sphere's plasmon needs ε₁ near −3.5 and a small ε₂.", "From 2.53 eV to 2.90 eV, ε₁ is negative for one polarisation and positive for another, and that is the widest of several such stretches. But to count as hyperbolic it has to be larger in size than ε₂ in both, and no such range is 0.05 eV wide. Within that stretch it comes nearest at 2.85 eV, where ε is 1.5 + 11i across c and −0.86 + 5.9i along c.", "The remaining notes are on the crystal's structure and ground state.", "The crystal's relaxation moved far from the starting structure."]}, "run_times": {"this_property": ["r²SCAN single point with independent-particle optics (8 atoms, 500 k-points, 118 bands, k·p interpolation between the k-points): 72 s on 4 vCPUs (AMD EPYC)."]}}